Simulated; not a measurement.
{"formula": "TaWO4", "space_group": "Cmmm", "property": "band gap and magnetic moments under pressure", "method": {"name": "r²SCAN+U (U = 3 eV on W), from cells of slightly less and more volume with the shape and atoms relaxed, at 0 K", "program": "dft", "known_error": "In our tests of r²SCAN on nine mostly stiff crystals without moments, the gap's dE/d ln V was on average 1.0 eV from the measured one and its dE/dP 7 meV per GPa, though a soft crystal's error per GPa can be many times that, and those tests say nothing of a magnet's slopes."}, "notes": ["The slopes leave out spin–orbit coupling, which can change them.", "The remaining notes are on the crystal's structure and ground state.", "The gap in r²SCAN+U may be too narrow, but a U on Mo or W can also open a gap in a crystal that is really a metal.", "The magnetic orders were compared without spin–orbit coupling, which is strong on W, and can change which is lowest.", "r²SCAN+U can choose the wrong magnetic order, or give one to a crystal that really has none."], "caution": "The crystal's structure or ground state is in some doubt; see the notes after the results.", "structure": {"cell": {"a": 6.777, "b": 6.823, "c": 3.116}, "sites": [["Ta", "2a", 0, 0, 0], ["W", "2c", 0.5, 0, 0.5], ["O", "4g", 0.2888, 0, 0], ["O", "4j", 0, 0.1869, 0.5]], "relaxed_in": "r²SCAN+U (U = 3 eV on W)", "starting_structure": "a calculated one from the Alexandria database"}, "values": {"gap_slope_with_pressure_meV_per_GPa": -19.7, "gap_slope_with_log_volume_eV": 4.56, "least_direct_gap_slope_with_log_volume_eV": 4.31, "log_moment_slope_with_log_volume": 0.36, "hydrostatic_bulk_modulus_GPa": 232}, "ground_state": {"method": "r²SCAN+U", "program": "dft", "energy_above_hull_meV_per_atom": 76, "band_gap_eV": 0.7, "band_gap_with_spin_orbit_eV": 0.7, "magnetic_order": "antiferromagnetic"}, "notes_on_the_results": {"notes": ["With 2% less and more volume (steps of 0.02 in ln V), and the shape and atoms relaxed, in the same magnetic order, the pressure changes by +4.86 and −4.41 GPa, which is a bulk modulus of 232 GPa. Each 1% of volume changes a by 0.32%, b by 0.45% and c by 0.23%.", "The r²SCAN+U gap changes by −90 meV when squeezed and by +92 meV when stretched, so dE/d ln V is 4.56 eV and dE/dP is −19.7 meV per GPa.", "The least direct gap changes by −85 meV when squeezed and by +87 meV when stretched, so its dE/d ln V is 4.31 eV and its dE/dP is −18.6 meV per GPa.", "The integral of the spin density's size, which is 0.47 μB per atom, changes by −0.73% when squeezed and by +0.72% when stretched, so d ln m/d ln V is 0.36.", "The remaining notes are on the crystal's structure and ground state.", "The lowest calculated mixture of competing phases rests on the fitted energy of W, with which that metal's compounds are usually off by 0.1 eV for each of its atoms, and seldom by over 0.3. Alloys and other metal-rich compounds of W are left out in r²SCAN+U, and one of them might lower the mixture.", "A U works against bonds between atoms of Mo or W, and favours moments in their place. In this crystal, atoms of Mo or W have moments, and their polyhedra share edges or faces. Not all such neighbours really bond. But if these do, their moments, their couplings and the gap may be false, and a form with shorter bonds may be more stable. An oxide may also seem much more stable than it is: of 36 with such moments, the U lowered the energy above the hull in 28, and by over 100 meV per atom in 11."]}, "run_times": {"this_property": ["r²SCAN+U relaxation in a fixed cell, 6 runs (12 atoms, 256 k-points, spin-polarised): from 12 s (1 step) to 23 s (4 steps) on 16 vCPUs (AMD EPYC), summing to 98 s.", "r²SCAN+U single point with band energies, 3 runs (12 atoms, 256 k-points, bands at 48 k-points, spin-polarised): 11 to 13 s each on 16 vCPUs (AMD EPYC), summing to 35 s.", "Together these used 35 vCPU-minutes."]}}